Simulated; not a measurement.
{"title": "Self-diffusion of Nb in NbC, by Nb vacancies", "series": ["Guests in NbC, on the Nb site"], "method": "Plane-wave PAW DFT in our DFT code, in a neutral periodic cell of the ideal crystal, of fixed size, at 0 K, with no zero-point energy or spin–orbit coupling. The learned potential PET-OMat-S 1.0 proposed starting structures, and gives none of the values. r²SCAN relaxed them with quicker settings: a 2×2×2 k-mesh, a smearing of 0.2 eV, coarser grids, larger cores for a host's late metals, and plane waves that fade out around 390 eV. r²SCAN's energies are single points at those structures, on a 5×5×5 mesh (interpolated from a coarser one) with that cutoff at 390 eV and a search for lower electronic and magnetic states, and are extrapolated from a smearing of 0.1 eV to none. PBEsol, RPBE and optB86b-vdW gave single points on the coarse mesh, with spin only where r²SCAN has moments and with those structures stretched to each one's own lattice, and take r²SCAN's correction for the mesh.", "search": "The potential found 19 forms and tried 110 paths between them. r²SCAN then made 15 relaxations, screened the saddles that could matter by single points, and made 2 climbing-image elastic bands, from bent starts. No saddle's vibrations were calculated. The search allows one vacancy, within 5.8 Å of the guest, and at most one host atom on a wrong site, so it leaves out clusters of vacancies. This is diffusion through the perfect lattice, while in a real film grain boundaries are often much faster.", "definitions": "The guest is one marked atom of the host's. The migration barrier is the highest saddle of the lowest path found on which the guest can travel without end, over the defect's lowest form. The activation energy also has the cost of making the vacancy. A removed host atom goes to a reservoir at either of two limits. Each is where the host meets that pure element (body-centred cubic Nb; diamond) or, if that comes first, where the other element's vacancies cost nothing. Each method has its own limits, which are named as in r²SCAN. These are outer bounds, which ignore antisites, the host's other compounds and any that the guest would form. A relaxation volume is by how much the defect would swell a free crystal, and directions are on the conventional cell's three axes.", "known_errors": "Against measurements, the main method's activation energies with equilibrium vacancies, taken at a pure element's chemical potential or midway between the two and not at these records' narrower limits, were 51% off on average (2.25 eV, and at worst 101% too high, for Mo in MoSi₂) for 10 cases in TiC, ZrC, NbC, NiAl, MoSi₂, TiSi₂, CoSi₂ and TiN, and 9 were too high. That misses our mark for the values. The other functionals erred alike. The cell's size and the search's limits explain a part. The rest, which wasn't tested, is probably that real samples are off stoichiometry, and diffuse by clusters of defects or along boundaries. So diffusion in a real film may be many decades faster. The barrier wasn't checked apart from the other terms. In tests, a final mesh 1.6 times as dense moved 9 barriers by 0.01 eV on average (0.4% of their size, and 0.03 eV at most), and 21 vacancies' formation energies by 0.03 eV on average (1.4% of their size, and 0.13 eV at most). Cells of twice the size moved 14 barriers by 0.09 eV on average (3.0% of their size, and 0.39 eV at most), and 12 vacancies' formation energies by 0.07 eV on average (2.3% of their size, and 0.29 eV at most). VASP in our DFT code's place moved 7 barriers by 0.01 eV on average (0.3% of their size, and 0.02 eV at most), and 4 vacancies' formation energies by 0.01 eV on average (0.3% of their size, and 0.02 eV at most). The search can miss a lower path or form. Of 53 routes that a test searched again, twice as hard and with other potentials, 4 ended with a saddle or a resting form over 0.1 eV lower, and 2 with one that much higher, by up to 23% of the barrier. ", "host": {"name": "NbC", "structure": "rock salt", "space_group": "Fm-3m (225)", "r²SCAN lattice constants, Å": [4.482, 4.482, 4.482], "r²SCAN bulk modulus, GPa": 311, "supercell": "128 sites, at least 12.68 Å from their images", "formation energy, eV per atom": {"r²SCAN": -0.69, "PBEsol": -0.63, "RPBE": -0.61, "optB86b-vdW": -0.65}, "r²SCAN mean Bader charges, e": {"Nb": 1.85, "C": -1.85}, "r²SCAN chemical potentials, in eV from the pure elements'": {"Nb-rich (where C vacancies cost nothing)": {"Nb": -1.32, "C": -0.06}, "C-rich": {"Nb": -1.38, "C": 0.0}}}, "values": {"migration barrier, eV": {"r²SCAN": 4.95, "PBEsol": 5.29, "RPBE": 4.83, "optB86b-vdW": 5.12}, "vacancy's formation energy, eV": {"against pure Nb": {"r²SCAN": 4.43, "PBEsol": 4.94, "RPBE": 4.22, "optB86b-vdW": 4.68}, "Nb-rich (where C vacancies cost nothing)": {"r²SCAN": 3.11, "optB86b-vdW": 3.5}, "C-rich": {"r²SCAN": 3.04, "optB86b-vdW": 3.38}}, "activation energy with equilibrium vacancies, eV": {"Nb-rich (where C vacancies cost nothing)": {"r²SCAN": 8.06, "optB86b-vdW": 8.62}, "C-rich": {"r²SCAN": 7.99, "optB86b-vdW": 8.49}}, "directions": "That barrier is for travel in all three dimensions.", "agreement": "r²SCAN, PBEsol, RPBE and optB86b-vdW put the migration barrier from 4.83 to 5.29 eV, a spread of 9% of r²SCAN's value."}, "rates": {"about": "Each is log₁₀ of a rate in s⁻¹, as ν exp(−E/kT) with that functional's energy. ν is 5.2 THz, the frequency in a sine-shaped well of the limiting hop's r²SCAN height, length and mass. That leaves out the entropy and the number of equivalent hops, which can add two or more decades, and an error of 0.1 eV is 0.75 decades at 400 °C.", "one vacancy's passages over the highest saddle": {"100 °C": {"r²SCAN": -54.1, "PBEsol": -58.7, "RPBE": -52.5, "optB86b-vdW": -56.4}, "400 °C": {"r²SCAN": -24.3, "PBEsol": -26.9, "RPBE": -23.4, "optB86b-vdW": -25.6}, "800 °C": {"r²SCAN": -10.5, "PBEsol": -12.1, "RPBE": -10.0, "optB86b-vdW": -11.3}}}, "the lowest form, in r²SCAN": {"form": "The guest is on a site of Nb, 0.02 Å from its centre. Empty site: Nb (5.5 Å from the guest).", "guest's nearest atoms' distances, Å": {"C": [2.23, 2.24, 2.24, 2.25, 2.25, 2.25]}, "guest's Bader charge, e": 1.85, "guest's Bader volume, Å³": 10.8, "guest's moment, μB": 0.0, "relaxation volume, Å³": -3.1, "atoms around the guest (x y z from it, Å)": "C 0.01 0.01 2.23; C 0.01 -2.24 -0.02; C -2.24 0.01 -0.02; C 2.25 0.01 -0.01; C 0.01 2.25 -0.01; C 0.00 0.00 -2.25; Nb 0.00 -2.22 2.22; Nb -2.22 0.00 2.22; Nb -2.23 -2.23 -0.02; Nb 2.24 -2.23 -0.01; Nb -2.24 2.25 -0.02; Nb 0.00 -2.24 -2.25; Nb -2.24 0.00 -2.25; Nb 2.25 2.25 -0.07; Nb 2.23 0.06 2.28; Nb 0.06 2.23 2.28; Nb 2.25 0.02 -2.27; Nb 0.02 2.25 -2.27"}, "the highest saddle, in r²SCAN": {"on a hop in which": "the guest moves 3.02 Å", "guest's nearest atoms' distances, Å": {"C": [1.98, 1.98, 2.26, 2.27]}, "guest's Bader charge, e": 1.77, "guest's Bader volume, Å³": 12.4, "guest's moment, μB": 0.0, "relaxation volume, Å³": 4.7, "atoms around the guest (x y z from it, Å)": "C -0.41 -1.35 1.38; C -0.41 1.38 -1.35; C 1.75 -1.01 -1.01; C 1.74 1.04 1.04; Nb 2.00 -1.25 1.28; Nb 2.00 1.29 -1.25; C -2.58 -1.08 -1.08; C -2.58 1.12 1.12; Nb -2.64 1.12 -1.09; Nb -2.64 -1.09 1.12"}, "path": {"about": "Energies here are r²SCAN's with the quicker settings, over form A, which is the lowest with the final ones. These hops can be repeated without end, and each round advances the guest by 1.58 Å along [1 0 1] on average.", "forms": {"A": {"energy, eV": 0.0, "form": "The guest is on a site of Nb, 0.02 Å from its centre. Empty site: Nb (5.5 Å from the guest)."}, "B": {"energy, eV": 0.0, "form": "The guest is on a site of Nb, 0.07 Å from its centre. Empty site: Nb (3.1 Å from the guest)."}}, "hops": [{"from": "B", "to": "B", "in which": "the guest moves 3.02 Å", "top, eV": 4.78}, {"from": "B", "to": "B", "in which": "an atom of Nb moves 3.02 Å", "top, eV": 4.78}]}, "notes_on_the_results": {"doubts": ["In PBEsol and RPBE, unlike r²SCAN, this ideal crystal would gain by forming vacancies or its elements at any chemical potentials, so they have no values at the limits. In PBEsol that may come only from a slight distortion of the perfect supercell."]}, "run_times": ["r²SCAN relaxation of the perfect supercell, in our DFT code (128 atoms): 99 s on 16 vCPUs (AMD EPYC).", "r²SCAN single points at the full cutoff, on the fine mesh with a search for lower electronic states, and on the coarse mesh, in our DFT code, 5 runs (127 to 128 atoms): 658 to 736 s each on 16 vCPUs (AMD EPYC).", "single points in PBEsol, RPBE, optB86b-vdW, in our DFT code, 3 runs (127 to 128 atoms): 96 to 295 s each on 8 vCPUs (AMD EPYC).", "relaxations of a reference crystal or molecule in each functional, in our DFT code, 6 runs (1 to 8 atoms): 4 to 11 s each on 8 vCPUs (AMD EPYC).", "a search for forms and paths with the learned potential PET-OMat-S 1.0, which only proposes structures (127 atoms): 1,251 s on 8 vCPUs (Intel Xeon).", "a stretch of the search for the lowest path, which is many r²SCAN relaxations and elastic bands, in our DFT code (127 atoms): 1,031 s on 16 vCPUs (AMD EPYC).", "a search for single sites' forms with the learned potential PET-OMat-S 1.0, which only proposes structures (127 atoms): 439 s on 4 vCPUs (AMD EPYC).", "r²SCAN relaxations of one site, in our DFT code (127 atoms): 807 s on 8 vCPUs (AMD EPYC)."]}